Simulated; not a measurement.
{"material": "amorphous Zr₇₇Nb₂₃ oxide", "nominal_atomic_percent": {"Nb": 7.38, "O": 67.9, "Zr": 24.72}, "how_its_cells_were_made": "The learned potential PET-MAD-S 1.6 cooled 6 melts of about 102 atoms (starting temperature 3500 to 4100 K) at 77 to 91 K/ps, with its pressure corrected to DFT's, to 45% of their starting temperature, and then to 300 K in a few ps. VASP, in r²SCAN+rVV10 without spin, then relaxed each glass's atoms and volume at 0 K. Springs kept the hot anions from pairing. So fast a quench leaves more disorder than a real glass has, and the composition may really crystallise or unmix.", "cell": "Number 5 of 6. One cell's values scatter about the glass's.", "atoms_in_the_cell": {"Nb": 8, "O": 70, "Zr": 25}, "structure": {"method": "A learned potential's quench, last relaxed in r²SCAN+rVV10 by our DFT code.", "cubic_cell_side_angstrom": 10.977, "positions_angstrom": {"Nb": [[6.72, 2.45, 4.28], [8.28, 4.14, 8.21], [2.59, 10.34, 7.64], [3.12, 7.88, 4.21], [3.65, 1.63, 2.21], [9.62, 6.58, 1.97], [6.32, 9.85, 9.66], [5.89, 3.07, 10.79]], "O": [[6.24, 8.54, 8.27], [0.21, 7.21, 3.13], [10.2, 0.5, 9.6], [5.34, 5.76, 2.57], [1.6, 0.4, 6.38], [10.2, 4.84, 2.55], [4.11, 0.35, 7.89], [7.77, 6.32, 1.89], [9.39, 8.6, 1.93], [10.65, 10.56, 1.05], [6.8, 0.53, 8.66], [5.98, 1.44, 5.7], [1.73, 5.72, 1.32], [0.04, 2.69, 6.12], [9.12, 4.55, 6.51], [0.47, 0.38, 3.39], [7.72, 4.05, 3.53], [3.19, 1.35, 3.96], [4.23, 10.78, 1.99], [5.66, 5.1, 10.85], [6.71, 8.03, 10.63], [7.99, 10.58, 3.6], [5.55, 4.03, 4.7], [10.25, 9.22, 4.48], [2.76, 3.6, 2.35], [1.48, 8.83, 8.44], [1.66, 7.94, 5.48], [9.9, 8.51, 9.48], [1.58, 8.99, 0.46], [4.04, 3.3, 6.93], [6.53, 6.46, 6.01], [2.91, 6.0, 3.66], [8.91, 6.25, 4.3], [4.33, 9.25, 4.9], [6.76, 3.45, 7.51], [10.08, 5.11, 8.83], [3.72, 8.75, 7.4], [4.18, 6.12, 8.39], [4.74, 2.83, 9.35], [1.28, 3.22, 8.39], [4.63, 9.88, 10.35], [0.18, 3.18, 0.3], [9.32, 2.5, 8.41], [2.9, 4.28, 10.59], [2.22, 3.59, 4.74], [7.61, 5.99, 8.73], [4.42, 8.28, 2.61], [8.99, 1.41, 1.09], [1.64, 5.87, 9.01], [0.08, 6.75, 7.12], [4.31, 7.23, 0.35], [3.99, 6.81, 5.73], [5.93, 1.28, 3.07], [6.57, 7.93, 3.74], [0.21, 5.2, 5.01], [8.5, 2.11, 4.81], [0.13, 2.83, 3.37], [1.58, 0.26, 9.01], [6.72, 9.75, 5.67], [6.47, 1.37, 0.12], [4.87, 3.11, 1.41], [10.26, 6.33, 0.27], [9.8, 0.16, 6.81], [2.22, 9.09, 2.99], [2.29, 5.18, 6.78], [6.55, 9.56, 1.7], [7.99, 10.3, 10.56], [2.12, 1.24, 1.25], [7.7, 3.41, 10.1], [9.02, 8.19, 6.54]], "Zr": [[0.77, 4.98, 10.63], [1.31, 1.7, 4.73], [5.76, 6.6, 9.54], [3.74, 4.67, 5.36], [2.37, 7.16, 7.48], [5.87, 10.0, 3.58], [8.4, 1.37, 10.03], [0.34, 9.78, 10.04], [3.12, 4.22, 8.61], [8.74, 10.08, 5.54], [10.47, 7.27, 5.17], [9.53, 3.92, 4.44], [1.25, 4.8, 3.16], [8.43, 10.39, 1.61], [0.31, 4.59, 7.14], [6.85, 5.9, 4.12], [9.37, 7.14, 8.28], [3.47, 9.12, 1.01], [5.59, 8.18, 6.3], [0.03, 1.36, 7.85], [0.29, 9.4, 2.67], [6.1, 7.47, 1.62], [0.06, 1.67, 1.56], [3.78, 5.09, 1.31], [5.41, 1.85, 7.51]]}}, "density": {"method": "The volume that VASP's r²SCAN+rVV10 gave after the learned potential's quench.", "known_error": "It was 4% from the measured density (root mean square) in 45 oxide glasses and dense films.", "g_per_cm3": 5.2}, "thermal_conductivity": {"method": "Calculated by the harmonic theory of Allen and Feldman, in r²SCAN+rVV10 without spin, by our plane-wave PAW DFT code. That relaxed the cell's atoms again at its volume, to 0.003 eV/Å, and found its force constants by perturbation theory, at 500 eV and Γ. They were interpolated to 4×4×4 wavevectors, with the long-ranged forces of the Born charges. A mode's diffusivity sums its couplings to the others by the heat flux, and we gave that sum's delta function a Gaussian's standard deviation of 1.1 meV, which is four spacings of the lower half of the modes. The modes have Bose–Einstein statistics, and the structure is frozen at every temperature. Anharmonicity, the long free paths of sound waves, any electrons' heat and a film's interfaces are left out.", "known_error": "It usually reads low, and it failed its check on films. For about 55 bulk oxide glasses at room temperature, it gave a median 0.8 of the measured value, and 0.65 to 1.1 for eight in ten. About a quarter of those were measured as diffusivities, which we multiplied by our own heat capacities. For 19 oxide and nitride films the median was 0.8 too, but that range was 0.5 to 1.6, and it predicted the changes between one laboratory's films no better than assuming none. In–Zn and In–Ga–Zn oxides read 0.45 to 0.75, and no oxide of Hf or Zr could be checked. Other temperatures are nearly unchecked, and the cold values can be much lower still, as Si₃N₄'s was at 100 K.", "at_300_k_w_per_m_k": 0.974, "along_x_y_and_z_at_300_k_w_per_m_k": [1.02, 0.99, 0.916], "by_temperature_w_per_m_k": {"100 K": 0.467, "150 K": 0.662, "200 K": 0.803, "250 K": 0.903, "300 K": 0.974, "400 K": 1.06, "500 K": 1.11, "600 K": 1.14}}, "dielectric_response": {"method": "Perturbation theory in r²SCAN+rVV10 by our DFT code, on a shifted 2×2×2 mesh, with the ions' part from the harmonic modes at Γ. One soft mode can dominate that part in a cell.", "known_error": "These weren't themselves checked against measurements. In 356 oxide cells both constants were a median 2% above those of a method in VASP, whose static constant erred by about 25% against measured oxides. That one was 1.6 to 1.8 times too high for five of nine films with much La or Zr, and only 0.4 to 0.6 of the four highest measured constants, those of Nb₂O₅, SrTa₂O₆, LaLuO₃ and a bismuth borate.", "electronic_dielectric_constant": 4.7, "static_dielectric_constant": 23.2, "mean_born_charges_e": {"Nb": 5.91, "O": -2.55, "Zr": 5.24}}, "run_times": ["r²SCAN+rVV10 relaxation, perturbation theory with a field and Allen–Feldman sums in our DFT code (103 atoms): 636 s on 16 vCPUs (AMD EPYC)."]}